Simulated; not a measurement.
{"formula": "Mg3In2Cl8", "space_group": "C2/m", "property": "effective masses", "method": {"name": "r²SCAN+rVV10 without spin–orbit coupling or phonons, as the bare bands' conductivity masses, averaged over each edge's carriers at 300 K", "program": "The DFT code and BoltzTraP2 26.3.1", "known_error": "In our tests against HSE06 with spin–orbit coupling, r²SCAN's mean masses were 8% off for the electrons of 12 semiconductors and 13% off for the holes of nine, which were mostly too light."}, "notes": ["The layers lie in the bc plane.", "A carrier's mass is the harmonic mean over directions.", "The distance to the next band is the least at one k-point, among the states within 0.1 eV of the edge.", "Coordinates of k are in the reciprocal axes of the conventional cell.", "The remaining notes are on the crystal's structure and ground state.", "The gap of a halide in r²SCAN+rVV10 is typically 25 to 35% too narrow, by our tests."], "values": {"electron_mass_mₑ": 2.1, "electron_masses_by_direction_mₑ": {"along b": 1.6, "at 23° from the normal to the ab plane": 2.0, "at 3° from [10−1]": 3.7}, "electron_mass_within_layers_mₑ": 1.9, "electron_density_of_states_mass_mₑ": 4.9, "effective_density_of_conduction_states_at_300_K_per_cm3": 2.7e+20, "conduction_bottom_at": "near k = (0.83, 0.36, −0.44)", "distance_to_the_next_conduction_band_eV": 0.02, "hole_mass_mₑ": 1.2, "hole_masses_by_direction_mₑ": {"at 4° from the normal to the bc plane": 0.54, "at 4° from c": 1.9, "along b": 6.6}, "hole_mass_within_layers_mₑ": 2.9, "hole_density_of_states_mass_mₑ": 2.4, "effective_density_of_valence_states_at_300_K_per_cm3": 9.2e+19, "valence_top_at": "zone-boundary point k = (1, 0, 0)", "distance_to_the_next_valence_band_eV": 0.14}, "structure": {"cell": {"a": 15.491, "b": 7.372, "c": 6.389, "beta": 106.87}, "sites": [["Mg", "2a", 0, 0, 0], ["Mg", "4h", 0, 0.2567, 0.5], ["In", "4i", 0.2787, 0, 0.8439], ["Cl", "4i", 0.0927, 0, 0.3962], ["Cl", "4i", 0.399, 0, 0.5586], ["Cl", "8j", 0.0915, 0.2362, 0.8895]], "relaxed_in": "r²SCAN+rVV10", "starting_structure": "a calculated one from the Alexandria database"}, "ground_state": {"method": "r²SCAN+rVV10", "program": "dft", "energy_above_hull_meV_per_atom": 38, "magnetic_order": "none"}, "run_times": {"this_property": ["r²SCAN+rVV10 single point with band energies, 6 runs (13 atoms, 30 k-points): from 5 s (bands at 46 k-points) to 33 s (bands at 320 k-points) on 16 vCPUs, summing to 1.9 min.", "r²SCAN+rVV10 single point with band energies (13 atoms, 30 k-points, bands at 2 k-points): 8 s on 4 vCPUs (Intel Xeon).", "BoltzTraP2, band interpolation and Boltzmann transport (13 atoms, 4 bands, 637 irreducible k-points): 17 s on 4 vCPUs (AMD EPYC).", "Together these used 33 vCPU-minutes."]}}